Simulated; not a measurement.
{"formula": "Sc3GaO6", "space_group": "R-3", "property": "point defect", "of": {"defect": "O vacancy", "site": ["O", "18f", 0.0253, 0.2077, 0.4006]}, "method": {"name": "r²SCAN supercell at one k-point, searched from several starting structures in PBEsol, corrected for its size, and set against HSE06's band edges", "program": "VASP 6.6.1, with our DFT code for the band edges and the permittivity, and pydefect 0.10.1 for the correction", "known_error": "Seven anion vacancies' levels were 0.6 eV from measured ones on average; formation energies were 0.5 eV off for Schottky and Frenkel pairs, nearly all in halides, and a like calculation of neutral oxygen vacancies was 0.8 eV off."}, "notes": ["The remaining notes are on the crystal's structure and ground state.", "The gap in r²SCAN is typically 20 to 30% too narrow, by our tests."], "caution": "Some of these results are doubtful; see the notes after them.", "structure": {"cell": {"a": 8.773, "c": 10.228}, "sites": [["Sc", "18f", 0.0421, 0.2673, 0.2057], ["Ga", "3a", 0, 0, 0], ["Ga", "3b", 0, 0, 0.5], ["O", "18f", 0.0253, 0.2077, 0.4006], ["O", "18f", 0.0272, 0.1867, 0.8791]], "relaxed_in": "r²SCAN", "starting_structure": "a calculated one from the Alexandria database"}, "values": {"host_band_gap_eV": 6.26, "stable_charges": [2, 1, 0], "further_charges_may_be_stable": true, "transition_levels": [{"charges": "+2/+1", "above_valence_band_eV": 3.39, "below_conduction_band_eV": 2.87}, {"charges": "+1/0", "above_valence_band_eV": 3.59, "below_conduction_band_eV": 2.68}], "formation_energy_with_fermi_level_at_valence_band_top_eV": {"+2": -4.17, "+1": -0.77, "0": 2.81}, "formation_energy_with_fermi_level_in_mid_gap_eV": 2.1, "growth_for_these_energies": {"favours_the_defect": "most", "chemical_potentials_from_elements_at_0_K_eV": {"O": -3.36}, "in_equilibrium_with": ["the phases into which the crystal would decompose, in its place", "solid Sc₂O₃ from the Materials Project", "solid GaO from our own calculations"]}, "opposite_growth": {"chemical_potentials_from_elements_at_0_K_eV": {"O": -1.1}, "in_equilibrium_with": ["the phases into which the crystal would decompose, in its place", "O₂ gas at 1000 K and 1 bar"], "adds_to_formation_energy_eV": 2.26}, "unpaired_electrons": {"+2": 0, "+1": 1, "0": 0}, "capture_of_a_carrier": {"charge_before": 1, "captures": "hole", "zero_phonon_line_eV": 3.39, "relaxation_energy_eV": 1.11, "mean_phonon_energy_meV": 54, "huang_rhys_factor": 20.7, "classical_barrier_to_nonradiative_capture_eV": 1.17, "emission_peak_if_radiative_eV": 2.28, "emission_width_at_300_K_eV": 0.65}}, "ground_state": {"method": "r²SCAN", "program": "our DFT code", "energy_above_hull_meV_per_atom": 11, "magnetic_order": "none"}, "notes_on_the_results": {"notes": ["Charges from +2 to −4 were calculated, in a supercell of 80 atoms whose images lie 10.2 Å apart. There, at one mean-value k-point, away from Γ, VASP relaxed 18 defect structures with PBEsol, and then, with r²SCAN, the best at each charge that the defect held. A relaxation stops, often at its first step in the second functional, once it is predicted to gain under 4 meV more in the first or 8 meV in the second, and that gain is counted. One that runs out of steps may have up to 50 meV left. The size correction (after Kumagai and Oba) uses a static permittivity of 12.9 to 14.4 by axis. Of two sites it is on the one that is lowest at a charge of +2, by 0.05 eV in PBEsol. Its other charges were started only there, and on another site its levels may differ.", "Aligned by the mean electrostatic potential, HSE06's valence-band top lies 0.72 eV below r²SCAN's, and its conduction-band bottom 0.58 eV above r²SCAN's, whose gap is 4.96 eV with the supercell's settings. Unless it is said below, a deep level stays put while those edges move, so its depth changes by that edge's shift.", "At a charge of +2, its nearest Ga (at first 2.00 Å away) moves about 0.25 Å outwards, and its 3 nearest Sc (at first 2.05 to 2.18 Å away) move about 0.25 Å outwards. At a charge of +1, with one unpaired electron and 59% of the atoms' spin on three Sc and one Ga, its nearest Ga (at first 2.00 Å away) moves about 0.05 Å outwards, and its 3 nearest Sc (at first 2.05 to 2.18 Å away) move about 0.1 Å outwards. At a charge of 0, its nearest Ga (at first 2.00 Å away) moves about 0.5 Å inwards, and its 3 nearest Sc (at first 2.05 to 2.18 Å away) move about 0.1 Å outwards. At a charge of −2, one Ga atom nearby moves 1.2 Å, and then has 2 O at 1.98 Å. At a charge of −3, with one unpaired electron, one Ga atom nearby moves 1.2 Å, and then has 2 O at 2.04 Å.", "These energies put the crystal 11 meV per atom above its competing phases of other formulas, which is within the functional's error, so it is taken as level with them, which narrows the chemical potentials' range or fixes them.", "At a charge of +1 the defect can capture a hole from the valence-band top, which frees 3.39 eV. The atoms then move, by 2.5 amu^½ Å in mass-weighted distance, and give 1.11 eV to phonons, so the emission peaks at 2.28 eV. Of that relaxation, 0.33 eV is the correction for the cell's size, mostly for the ions' polarisation beyond it. The motion and its forces are only those within the cell. By the forces that set off that motion, the phonons' mean energy is 54 meV, and so the Huang–Rhys factor is 21. That makes the band 0.58 eV wide at half its height in the cold, and 0.65 eV at 300 K. The two states' parabolas cross 1.2 eV up, which is the classical barrier to capture without light. Any error in HSE06's gap passes into these energies. Stiff modes rule the phonons' mean energy, so the Huang–Rhys factor is a lower bound. The hole is taken from its band's edge, though by this method it first traps itself in this crystal, by 0.46 eV, which would lower the zero-phonon line by as much. In our tests in GaN, this method's emission peaks were 0.15 to 0.9 eV too low.", "At a charge of −3 or −4 the defect has more electrons than its kind usually holds. The extra electrons may be trapped on the host's atoms beside it, and no run shows whether they would be lower if trapped far away.", "At a charge of −2, but for the move of the conduction-band bottom to HSE06's, electrons are bound hardly more deeply than in the perfect crystal, if at all, and may lie on the host. So that charge isn't counted. A charge more negative than −2 would be unusual for this defect, and isn't counted. Whether a charge more negative than 0 is stable isn't known, since that turns on an energy that this method can't give.", "These numbers aren't settled, and are only for information. With the Fermi level at the valence-band top, the formation energy came out at 8.14 eV at a charge of −1, 13.43 eV at −2, 19.09 eV at −3 and 24.96 eV at −4. Counted from the valence-band top, the runs put the level (0/−2) at 5.31 eV, the level (−2/−3) at 5.66 eV and the level (−3/−4) at 5.87 eV.", "O₂ is taken as no richer than at 1000 K and 1 bar, and all else is at 0 K. With the Fermi level less than 2.08 eV above the valence-band top its energy is below zero, so it would form until it had pushed the Fermi level back.", "The charge +1 is stable by only 0.10 eV, which is within this method's error, so it may not be stable at all. Only the nearest neighbours are listed, so longer bonds may be left out. HSE06 often makes so wide a gap too narrow, by a few tenths of an eV or, in the widest, by over 2 eV, so levels may lie further from one edge or both than is given, and one just inside the true gap may be missed. The edges' error also passes into the formation energies of charged states, and of those with a shallow or localised carrier.", "The remaining notes are on the crystal's structure and ground state.", "Learned potentials relaxed some other structures of this formula and put them higher, and DFT didn't calculate them, so one may still be lower."]}, "run_times": {"this_property": ["Our DFT code, r²SCAN single point (20 atoms, 54 k-points): 9 s on 4 vCPUs (Intel Xeon Platinum 8259CL).", "Our DFT code, HSE06 single point with band energies (20 atoms, 3×3×3 k-mesh, bands at 4 k-points): 95 s on 16 vCPUs (Intel Xeon).", "Our DFT code, r²SCAN single point with band energies (20 atoms, 81 k-points, bands at 4 k-points): 8 s on 4 vCPUs (Intel Xeon 6975P-C).", "Our DFT code, r²SCAN DFPT Γ-point phonons, permittivity and Born charges with their ground state (20 atoms, 54 k-points, further k-points of its own for the field's response): 75 s on 4 vCPUs (AMD EPYC 9R45).", "pydefect, finite-size charge corrections, 23 runs: 2 to 3 s each on 4 vCPUs (Intel Xeon), summing to 50 s.", "Its runs, timed or not, include those on the perfect crystal, and any on an element, but not those behind its hull of competing phases."]}}